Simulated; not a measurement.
{"formula": "WPd12Sn3", "space_group": "P4/mmm", "property": "Mössbauer parameters", "of": {"nucleus": "119Sn"}, "method": {"name": "r²SCAN", "program": "dft", "known_error": "In our tests its isomer shifts missed 27 measured ones by 0.12 mm/s on average, and its splittings were typically a quarter off, and too large for tin(II)."}, "notes": ["The parameters are for atoms at rest. Velocities are for the γ ray of 23.87 keV. The splitting has the sign of eQVzz, for the excited level's tabulated quadrupole moment Q of −132 mb (Stone, IAEA, INDC(NDS)-0833, 2021). A site's number counts its element's sites in the structure's order.", "The hyperfine field rests on the calculated magnetic order, leaves out its orbital and dipolar parts, and isn't given as a value. At Sb in Pd₂MnSb it was 15% too large (Phys. Rev. C 13, OSTI 7362589).", "The isomer shift is against CaSnO₃ or SnO₂, from the density at the nucleus by a straight line that is fitted to the measured shifts of 27 sites. How well it ranks similar crystals hasn't been tested.", "Spin–orbit coupling is left out, which can move the gradients at and beside W and Sn. In our tests it moved some heavy elements' by next to nothing, and Bi's in Bi₂Se₃ by over half.", "The gradients are those of the magnetic state, whose order, uneven filling of the orbitals or slight distortion can give a site a gradient or an asymmetry that the structure's symmetry forbids.", "The remaining notes are on the crystal's structure and ground state.", "The magnetic orders were compared without spin–orbit coupling, which is strong on W, and can change which is lowest.", "r²SCAN can give a metal moments that are too large, or that the real one lacks, and can choose the wrong order."], "caution": "The crystal's structure or ground state is in some doubt; see the notes after the results.", "structure": {"cell": {"a": 3.97, "c": 15.981}, "sites": [["W", "1a", 0, 0, 0], ["Pd", "1c", 0.5, 0.5, 0], ["Pd", "1d", 0.5, 0.5, 0.5], ["Pd", "2h", 0.5, 0.5, 0.2443], ["Pd", "4i", 0, 0.5, 0.1168], ["Pd", "4i", 0, 0.5, 0.3734], ["Sn", "1b", 0, 0, 0.5], ["Sn", "2g", 0, 0, 0.2513]], "relaxed_in": "r²SCAN", "starting_structure": "a calculated one from the Alexandria database"}, "values": {"sites": {"Sn1": {"isomer_shift_mm_per_s": 1.67, "quadrupole_splitting_mm_per_s": 0.03, "Vzz_1e21_V_per_m2": -0.33, "asymmetry": 0, "Vzz_axis": "along c", "contact_hyperfine_field_T": null}, "Sn2": {"isomer_shift_mm_per_s": 1.65, "quadrupole_splitting_mm_per_s": -0.11, "Vzz_1e21_V_per_m2": 1.33, "asymmetry": 0, "Vzz_axis": "along c", "contact_hyperfine_field_T": null}}, "mean_isomer_shift_mm_per_s": 1.66}, "ground_state": {"method": "r²SCAN", "program": "dft", "energy_above_hull_meV_per_atom": 43, "magnetic_order": "ferromagnetic", "kind_of_order_is_decided_in_this_method": false}, "notes_on_the_results": {"notes": ["At Sn1 the calculation gives a contact hyperfine field of −1.9 T, counted as positive along the crystal's net spin moment.", "At Sn2 the calculation gives a contact hyperfine field of +1.0 T, counted as positive along the crystal's net spin moment.", "By Löwdin's projections, Sn1's valence shell holds 1.41 s and 2.51 p electrons, of which the p orbital along the axis of Vzz holds 0.85 electrons, and the two across it 0.83 each on average; Sn2's valence shell holds 1.41 s and 2.58 p electrons, of which the p orbital along the axis of Vzz holds 0.87 electrons, and the two across it 0.86 each on average. These counts move charge from anions to cations, so they compare only between sites with like neighbours, and to about 0.03 electron. In our tests an imbalance of under 0.2 electron followed the gradient poorly. In a few test crystals an s electron was worth about +3.6 mm/s of shift, and a p electron −0.4.", "The remaining notes are on the crystal's structure and ground state.", "The magnetic order is undecided, since the lowest states are too close to rank with confidence."]}, "run_times": {"this_property": ["r²SCAN single point with electric field gradients, 2 runs (16 atoms, spin-polarised): 86 s (392 k-points) and 1.8 min (768 k-points) on 16 vCPUs (Intel Xeon).", "r²SCAN single point (16 atoms, 1,152 k-points, spin-polarised): 3.5 min on 16 vCPUs (Intel Xeon).", "Together these used 1.8 vCPU-hours."]}}